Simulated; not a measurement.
{"material": "amorphous Ta₀.₈Si₀.₂O₂.₄ on 4H-SiC", "family": "amorphous insulators on GaN and silicon carbide", "design": {"channel": "4H-SiC", "host": "Ta", "guest": "Si", "share": 0.2, "nitrogen": 0}, "what": "one cell of amorphous Ta₀.₈Si₀.₂O₂.₄", "formula": "Ta24O72Si6", "method": "Quenched from the melt with the learned potential PET-MAD, which also gave the vibrations, and relaxed with its cell in r²SCAN (our DFT code). The gap with vibrations is from one snapshot, so its difference from the gap at rest is noisy. A gap is at Γ. It passes over one filled level for every 20 anions, and up to as many empty ones that are spread over fewer than ten atoms. The optical permittivity is from r²SCAN in VASP.", "check_against_measurements": {"summary": "Barriers for holes were compared with 18 photoemission values from three groups, mostly of simple oxides on GaN. A change of insulator within one group's values was 0.63 eV off, against 1.03 eV for predicting no change, but among the metal oxides alone it was hardly better than predicting no change. Barriers for electrons failed the same check (1.6 eV off, no better than no change), and oxynitrides, the interface's own dipole and the other properties are unchecked.", "properties": {"barrier for holes": {"bar": "missed, with an error in a change of 0.63 eV, where 0.5 was allowed and predicting no change gives 1.03", "least_change_taken_as_resolved": "0.65 eV"}}, "failed": {"barrier for electrons": "an error in a change of 1.63 eV, against a bar of 0.50 and 1.60 for predicting no change"}}, "known_limit": "Against 12 measured cases on GaN and SiC, ten of this method's conduction edges were within about 0.8 eV, as often high as low. MgO's was about 3 eV too low, and that of an oxide of Al and Ti 1.5 eV too high. So a change in the barrier for electrons between insulators was no better than predicting none.", "caveats": ["By our own rule, a cell is partly crystallised if its cations' strongest Bragg peak is over half a perfect crystal's. Glassy ones have 0.15 to 0.4 of it, and some lie between.", "The hybrid's gaps of these glasses can miss those of real films by about 2 eV either way. Silica's is 9.9 eV against a measured 8.9 (Afanas'ev and Stesmans, 2000), and MgO's barriers on GaN are 2.3 eV for holes and 0.1 for electrons, against a measured 1.2 and 2.8 (Supardan and colleagues, 2019)."], "quench_ps": 13.8, "partly_crystallised": false, "density_g_cm3": 5.853, "optical_permittivity_zz": 3.544, "gap_ev": {"r2scan": 4.231, "hse06": 5.293, "dielectric_dependent_pbe0": 6.36, "dielectric_dependent_pbe0_with_vibrations": 6.142}, "cations": {"Si": {"anions_around": 4.0, "median_bond_angstrom": 1.622}, "Ta": {"anions_around": 5.417, "median_bond_angstrom": 1.94}}, "largest_force_left_ev_angstrom": 0.058, "structure_from_learned_potential": {"lattice_angstrom": [[11.71, 0.0, 0.0], [0.0, 11.71, 0.0], [0.0, 0.0, 11.71]], "sites_fractional": [["O", 0.0068, 0.9586, 0.5519], ["Ta", 0.0118, 0.1859, 0.96], ["Ta", 0.5268, 0.4963, 0.7615], ["O", 0.0134, 0.5898, 0.3067], ["Ta", 0.8708, 0.6156, 0.5678], ["O", 0.7545, 0.2184, 0.354], ["O", 0.7157, 0.647, 0.0905], ["Si", 0.7458, 0.2237, 0.9469], ["O", 0.4024, 0.1821, 0.5686], ["O", 0.7938, 0.9889, 0.7408], ["Ta", 0.0468, 0.7241, 0.2319], ["O", 0.7872, 0.9063, 0.4267], ["O", 0.8496, 0.139, 0.9771], ["O", 0.4036, 0.0348, 0.7513], ["O", 0.4133, 0.0518, 0.9977], ["Ta", 0.4957, 0.9252, 0.027], ["O", 0.2268, 0.8981, 0.6503], ["O", 0.9647, 0.3297, 0.8827], ["Ta", 0.9508, 0.8887, 0.418], ["O", 0.1088, 0.2721, 0.0516], ["O", 0.9103, 0.7349, 0.467], ["Ta", 0.4336, 0.3475, 0.0244], ["O", 0.5268, 0.6509, 0.8516], ["O", 0.0894, 0.1148, 0.8457], ["O", 0.7713, 0.2634, 0.8127], ["O", 0.243, 0.219, 0.2233], ["O", 0.0997, 0.7035, 0.7031], ["O", 0.412, 0.2642, 0.3628], ["O", 0.7769, 0.5178, 0.4835], ["O", 0.7363, 0.0895, 0.5331], ["Ta", 0.2555, 0.7422, 0.6643], ["O", 0.6068, 0.343, 0.4728], ["Ta", 0.7697, 0.1459, 0.6733], ["O", 0.4143, 0.4783, 0.8972], ["O", 0.5364, 0.5888, 0.6316], ["O", 0.2629, 0.6475, 0.5316], ["O", 0.4486, 0.2396, 0.1434], ["Ta", 0.0514, 0.4549, 0.3838], ["O", 0.3804, 0.9593, 0.477], ["Ta", 0.8913, 0.9861, 0.1539], ["O", 0.8339, 0.5354, 0.9599], ["O", 0.9661, 0.7186, 0.8921], ["O", 0.9313, 0.8476, 0.237], ["O", 0.0018, 0.534, 0.5224], ["O", 0.621, 0.1785, 0.9672], ["Ta", 0.716, 0.4829, 0.0969], ["Si", 0.1866, 0.3229, 0.1529], ["O", 0.7174, 0.7104, 0.6079], ["O", 0.5905, 0.9641, 0.9046], ["Ta", 0.0582, 0.0361, 0.6894], ["Ta", 0.5548, 0.7463, 0.5778], ["O", 0.3794, 0.6235, 0.0988], ["Ta", 0.8384, 0.7182, 0.999], ["O", 0.5616, 0.4393, 0.0715], ["O", 0.894, 0.7635, 0.6875], ["Ta", 0.7431, 0.0538, 0.3652], ["O", 0.4142, 0.7725, 0.6519], ["O", 0.9366, 0.3486, 0.4015], ["Ta", 0.4577, 0.328, 0.5075], ["O", 0.7375, 0.7674, 0.8668], ["O", 0.7952, 0.2943, 0.587], ["O", 0.4023, 0.8072, 0.9776], ["O", 0.9531, 0.6802, 0.1069], ["O", 0.2896, 0.3898, 0.0829], ["Ta", 0.4601, 0.9195, 0.33], ["Ta", 0.3343, 0.042, 0.6064], ["O", 0.9386, 0.1388, 0.6799], ["O", 0.198, 0.4448, 0.4514], ["Si", 0.316, 0.6835, 0.2075], ["O", 0.749, 0.0436, 0.194], ["Ta", 0.5102, 0.1086, 0.8554], ["Si", 0.0044, 0.7718, 0.7734], ["O", 0.3845, 0.0534, 0.2685], ["Si", 0.2934, 0.5459, 0.4414], ["Ta", 0.7739, 0.3522, 0.4423], ["Ta", 0.839, 0.4274, 0.8389], ["O", 0.0921, 0.8171, 0.361], ["O", 0.0338, 0.906, 0.7857], ["O", 0.75, 0.4458, 0.2401], ["O", 0.8406, 0.8753, 0.0433], ["Ta", 0.3935, 0.6496, 0.9329], ["O", 0.6128, 0.1385, 0.7343], ["O", 0.3674, 0.7994, 0.2606], ["Ta", 0.7463, 0.8384, 0.7274], ["O", 0.1884, 0.7153, 0.158], ["O", 0.6024, 0.8771, 0.6635], ["O", 0.9221, 0.034, 0.3235], ["O", 0.4088, 0.4785, 0.4708], ["Si", 0.3749, 0.1894, 0.2527], ["O", 0.589, 0.0142, 0.3668], ["O", 0.6692, 0.4546, 0.8076], ["O", 0.5295, 0.7893, 0.4283], ["O", 0.5416, 0.9064, 0.1776], ["O", 0.1867, 0.1093, 0.6213], ["O", 0.4681, 0.3764, 0.6717], ["O", 0.4291, 0.2515, 0.8964], ["O", 0.1125, 0.3994, 0.2382], ["O", 0.8776, 0.5202, 0.718], ["O", 0.0119, 0.0647, 0.0828], ["O", 0.7671, 0.3457, 0.0099], ["O", 0.297, 0.593, 0.3117], ["O", 0.2868, 0.6764, 0.8172]]}, "structure_after_r2scan": {"lattice_angstrom": [[12.361, -0.093, 0.279], [-0.093, 11.595, 0.087], [0.279, 0.087, 11.218]], "sites_fractional": [["O", 0.0008, 0.9701, 0.5299], ["Ta", 0.0189, 0.2065, 0.9566], ["Ta", 0.5387, 0.488, 0.762], ["O", 0.0386, 0.5783, 0.287], ["Ta", 0.8608, 0.6229, 0.556], ["O", 0.7415, 0.2194, 0.342], ["O", 0.7143, 0.6542, 0.1042], ["Si", 0.7533, 0.2196, 0.9613], ["O", 0.3989, 0.1814, 0.5776], ["O", 0.7933, 0.9916, 0.7381], ["Ta", 0.0567, 0.729, 0.2275], ["O", 0.787, 0.9027, 0.403], ["O", 0.8597, 0.1508, 0.0054], ["O", 0.4133, 0.042, 0.7648], ["O", 0.4312, 0.048, 0.0115], ["Ta", 0.5033, 0.9166, 0.0284], ["O", 0.2532, 0.8889, 0.6789], ["O", 0.9586, 0.3491, 0.894], ["Ta", 0.9426, 0.8978, 0.396], ["O", 0.133, 0.2782, 0.0316], ["O", 0.897, 0.7361, 0.4394], ["Ta", 0.4424, 0.3528, 0.0361], ["O", 0.5239, 0.6487, 0.8377], ["O", 0.0741, 0.1374, 0.8244], ["O", 0.7861, 0.2569, 0.8205], ["O", 0.2496, 0.196, 0.2116], ["O", 0.0993, 0.7153, 0.7068], ["O", 0.3932, 0.2625, 0.3671], ["O", 0.7703, 0.5235, 0.4797], ["O", 0.7498, 0.082, 0.524], ["Ta", 0.2548, 0.7307, 0.6784], ["O", 0.5923, 0.3535, 0.4517], ["Ta", 0.7736, 0.1539, 0.6627], ["O", 0.4228, 0.476, 0.9016], ["O", 0.5609, 0.5728, 0.6196], ["O", 0.2468, 0.6399, 0.5392], ["O", 0.4554, 0.2361, 0.1514], ["Ta", 0.0424, 0.4464, 0.3821], ["O", 0.3924, 0.9531, 0.4966], ["Ta", 0.8953, 0.009, 0.1372], ["O", 0.8257, 0.541, 0.9684], ["O", 0.9588, 0.7281, 0.8905], ["O", 0.9714, 0.8782, 0.2167], ["O", 0.9865, 0.5381, 0.514], ["O", 0.6376, 0.1618, 0.9738], ["Ta", 0.7083, 0.4902, 0.1036], ["Si", 0.1965, 0.3084, 0.1514], ["O", 0.7191, 0.7156, 0.6079], ["O", 0.5958, 0.9578, 0.8993], ["Ta", 0.0457, 0.0521, 0.6697], ["Ta", 0.5559, 0.7381, 0.5874], ["O", 0.3802, 0.6225, 0.104], ["Ta", 0.8401, 0.7245, 0.0087], ["O", 0.5616, 0.4492, 0.0827], ["O", 0.893, 0.7708, 0.6782], ["Ta", 0.7322, 0.0525, 0.3526], ["O", 0.4116, 0.736, 0.6478], ["O", 0.9136, 0.3595, 0.3884], ["Ta", 0.4526, 0.3268, 0.5084], ["O", 0.741, 0.7661, 0.8748], ["O", 0.768, 0.2997, 0.5775], ["O", 0.4097, 0.8062, 0.9682], ["O", 0.9426, 0.6878, 0.1218], ["O", 0.3009, 0.3862, 0.0964], ["Ta", 0.4654, 0.9115, 0.3389], ["Ta", 0.3354, 0.0376, 0.6231], ["O", 0.9348, 0.1575, 0.6538], ["O", 0.1755, 0.4372, 0.4632], ["Si", 0.3129, 0.6817, 0.2159], ["O", 0.7475, 0.0407, 0.1807], ["Ta", 0.5265, 0.11, 0.8579], ["Si", 0.9972, 0.7821, 0.7632], ["O", 0.3898, 0.044, 0.2781], ["Si", 0.2724, 0.5331, 0.4522], ["Ta", 0.7545, 0.3617, 0.42], ["Ta", 0.8322, 0.4303, 0.8434], ["O", 0.0811, 0.8046, 0.3694], ["O", 0.0248, 0.9198, 0.7697], ["O", 0.7376, 0.4471, 0.2535], ["O", 0.8471, 0.8844, 0.0413], ["Ta", 0.3957, 0.6467, 0.9323], ["O", 0.6222, 0.1457, 0.7289], ["O", 0.3672, 0.7929, 0.275], ["Ta", 0.7435, 0.8397, 0.7292], ["O", 0.1977, 0.7218, 0.1585], ["O", 0.5984, 0.8661, 0.6801], ["O", 0.9108, 0.0512, 0.3091], ["O", 0.3806, 0.4684, 0.4897], ["Si", 0.3722, 0.1795, 0.256], ["O", 0.5854, 0.0148, 0.3716], ["O", 0.6702, 0.4463, 0.8174], ["O", 0.5375, 0.7864, 0.432], ["O", 0.5465, 0.8912, 0.1838], ["O", 0.1878, 0.0942, 0.6131], ["O", 0.4788, 0.3675, 0.6774], ["O", 0.4578, 0.2551, 0.9057], ["O", 0.1148, 0.3683, 0.245], ["O", 0.8668, 0.5258, 0.7167], ["O", 0.0254, 0.0788, 0.0713], ["O", 0.7577, 0.3477, 0.0195], ["O", 0.2873, 0.5817, 0.316], ["O", 0.279, 0.6601, 0.8334]]}, "run_times": ["r²SCAN and HSE06 on the channel's crystal in our DFT code (8 atoms): 8 s on 16 vCPUs (Intel Xeon).", "melt, quench and vibrations of the glass with PET-MAD, 6 runs (102 atoms): 1,055 to 2,287 s each on 4 vCPUs (AMD EPYC, Intel Xeon).", "r²SCAN relaxation of the glass in our DFT code, 6 runs (102 atoms): 179 to 364 s each on 16 vCPUs (AMD EPYC, Intel Xeon).", "levels of the glass in our DFT code, once with HSE06 and twice with dielectric-dependent PBE0, 6 runs (102 atoms): 189 to 661 s each on 16 vCPUs (AMD EPYC, Intel Xeon).", "melt and quench of the insulator on the channel with PET-MAD, 10 runs (282 atoms): 726 to 1,433 s each on 16 vCPUs (AMD EPYC, Intel Xeon).", "r²SCAN relaxation of the stack in our DFT code, 10 runs (378 atoms): 248 to 568 s each on 16 vCPUs (AMD EPYC, Intel Xeon)."]}